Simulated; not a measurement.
{"formula": "Dy(HCO2)3", "space_group": "R3m", "property": "band gap", "method": {"name": "HSE06, without phonons or spin–orbit coupling", "program": "our DFT code"}, "notes": ["Real 4f levels can lie within the gap, and absorb light below it.", "Coordinates of k are in the reciprocal axes of the conventional cell.", "The remaining notes are on the crystal's structure and ground state.", "Dy is calculated as trivalent, with its 4f electrons held in the core, so their moment and levels are left out. Its PAW file is pslibrary's, regenerated with an added f projector that was set by agreement with VASP."], "values": {"band_gap_eV": 5.86, "gap_type": "direct", "valence_top_at": "zone-boundary point k = (0, 1, 0.5)", "conduction_bottom_at": "zone-boundary point k = (0, 1, 0.5)", "least_direct_gap_eV": 5.86}, "structure": {"cell": {"a": 10.342, "c": 3.951}, "sites": [["Dy", "3a", 0, 0, 0], ["H", "9b", 0.1614, 0.8386, 0.4769], ["C", "9b", 0.1796, 0.8204, 0.2125], ["O", "9b", 0.1313, 0.8687, 0.9836], ["O", "9b", 0.2494, 0.7506, 0.1604]], "relaxed_in": "r²SCAN", "starting_structure": "a calculated one from the Open Quantum Materials Database"}, "ground_state": {"method": "r²SCAN", "program": "our DFT code", "energy_above_hull_meV_per_atom": 129, "band_gap_eV": 4.55, "magnetic_order_without_4f_moments": "none"}, "notes_on_the_results": {"on_the_method": {"known_error": "In our tests on crystals other than halides to which it gave 4 to 6 eV, HSE06 missed 14 measured band gaps by 0.4 eV on average, nearly always too narrow, and 28 edges of absorption by as much, either way."}}, "run_times": {"this_property": ["Our DFT code, HSE06 single point with band energies (13 atoms, 54 k-points, bands at 1 k-point): 17 s on 16 vCPUs (AMD EPYC)."]}}